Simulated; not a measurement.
{"title": "Selective deposition: GaCl₃ [gallium trichloride] on a layer of the inhibitor SiMe₃(NMe₂) [(dimethylamino)trimethylsilane] on bare Mo(110)", "layer": {"each_molecule_binds_by": "SiMe₃(NMe₂) → SiC₅H₁₄N* + ½ H₂", "molecules_in_the_full_cell": 3, "molecules_per_nm2": 2.0, "note": "The layer is taken as given here, whether or not it would form and last at a process's temperature."}, "notation": "A star marks what is bound to the surface, and an inhibitor's group is written as its formula in square brackets.", "series": [{"series": "Selective deposition: GaCl₃ [gallium trichloride] on a layer of SiMe₃(NMe₂) [(dimethylamino)trimethylsilane] on each surface", "what_changes": "the surface"}, {"series": "Selective deposition: each precursor on a layer of SiMe₃(NMe₂) [(dimethylamino)trimethylsilane] on bare Mo(110)", "what_changes": "the precursor"}, {"series": "Selective deposition: GaCl₃ [gallium trichloride] on a layer of each inhibitor on bare Mo(110)", "what_changes": "the inhibitor"}], "method": {"slab": "The slab was cut from the bulk crystal, with 4 atomic layers. The lowest 2 are held at the bulk's places. Its pattern was then repeated in a wider cell. Learned potentials proposed the layer's packing. For this record DFT relaxed all but the 44 held atoms of the slab's 151 (Mo₈₈Si₃C₁₅H₄₂N₃), in a periodic cell of 12.96 by 13.34 Å at 117° (1.54 nm²) that is 25 Å high. Those atoms and that height are the full layer's.", "dft": "Plane-wave PAW DFT, with a cutoff of 510 eV (around which the plane waves fade out), a 2×2 mesh of k-points shifted from Γ by 0.5 and 0.5 of a step, Gaussian smearing of 0.2 eV and a dipole correction. Each gas is one molecule in a box, at the same cutoff. Structures were converged on r²SCAN+rVV10's own forces, to 0.05 eV/Å, or at worst 0.1, unless a doubt says otherwise, by our optimiser, in which a learned potential only chooses the next point. Each energy is then a single point with a search for lower electronic states, magnetic ones included. The values in optB88-vdW and rev-vdW-DF2 are such single points on r²SCAN+rVV10's structures, and not those methods' own minima or saddles.", "search": "The structures were proposed by the potential PET-MAD (PET-MAD-S 1.6, learned from r²SCAN without spin), with D3(BJ) added. For binding, the whole precursor was dropped on the layer from up to 32 starts, and the lowest were briefly annealed with the layer. A reaction's own start counts as bound too, unless the potential's way in to it has a hump that would hinder it. A lower start behind such a hump is noted, or listed as a reaction if it binds by over 1.8 eV. Each search's energies count from the lowest, in DFT, of a few forms of the layer alone, among them any lower one that it had itself made. These reactions were searched, unless a note says otherwise: the sort that is fastest on the clean face and up to two others, at the roomiest places that the layer leaves, and the likeliest of a few sorts of attack on the inhibitor. For each, the precursor was lowered into the layer from up to 32 starts, held with its bonds half made, and annealed. The lowest structures were climbed to saddles, or scanned along those bonds. Where the top was low, the precursor was also drawn back out by stages, to look for a higher point on its way in. DFT then converged the best path's top and its products, but didn't follow the path between them. A saddle has a negative curvature in DFT along the reacting bonds, and may have soft unstable motions besides. Where none was reached, the top is a structure that springs held, without the springs' energy, which can lie above or below the true saddle. Where the way in has a top too, the values are for the one whose free energy at 500 K is estimated to be higher, and each rate takes whichever is higher by its own method and temperature. A second learned potential also annealed some of the best structures, and its structure is used where DFT found that clearly lower. A lower pose or path, or another reaction altogether, may exist.", "states": "All of these are r²SCAN+rVV10's, unless a key names another method. An atom's number is its place in the cell, and a bonded neighbour is any atom within about 1.3 times the sum of the covalent radii, which at a saddle can be a mere contact. Energies count from the surface before the step, with any arriving gas far away. The dipole is the whole cell's, and is positive where its positive end is on top. The room above a site is the mean distance to the inhibitors' nearest heavy atom from points 1.5, 3 and 4.5 Å above it, each counted up to 6 Å. Positions are those of the precursor and the atoms that hold it, with the vacuum along +z.", "rates": "Rates are by transition-state theory, from each named method's energies on r²SCAN+rVV10's structures, with a value for each temperature. The spread is the range of the methods' logarithms. rev-vdW-DF2 and optB88-vdW are close kin, so their agreement shows little. Gases are ideal, with their translation, rigid rotation, symmetry number and spin. Vibrations from the clean face are r²SCAN+rVV10's harmonic ones for the same sort of state without the inhibitor, so they leave out any entropy that crowding takes. Estimated vibrations come from a rule of ours, which turns a gas's rigid motions into soft vibrations and is fitted to calculated ones, so their prefactors are only typical ones. On 919 calculated states, most of them outside that fit, it misses the free energy's thermal part by 12% on average (about 13-fold in a rate at 280 °C), and by far more with bulky ligands, so it's shifted to match a like calculated state where there is one. Every site is taken to cover 0.2 nm², to match the calculated one, to ignore its neighbours and to trap each molecule that strikes it while it's empty. Desorption follows from that by detailed balance. “At once” marks a constant over kT/h, about 10¹³ s⁻¹, where this theory fails and no spread is given. A reaction's rate is how fast an unreacted site is converted for good, if that were its only reaction. A product can fall back until its by-product leaves, or until a further step uses it up, which is assumed to take a second. Only the time that a site spends unreacted is counted, so a rate can exceed that step's. A reaction with no barrier, whose product lies below the bound molecule, is taken straight from the gas, with no wait as that molecule, so its rate is an upper limit. The rate includes the wait for a molecule, so it can't exceed the collisions, and methods that all reach that limit may still differ on the barrier. Tunnelling, other conformers and a weakly bound molecule's free gliding are left out, so the spread isn't the whole error. These are single steps on an ideal face, and not rates of growth."}, "known_errors": ["A second check judged r²SCAN+rVV10's mean errors by pass marks that we fixed beforehand. Its measurements are mostly of small molecules, and its desorptions mostly of weakly bound ones, near 200 K. The 55 free-energy barriers to desorption from metals were 22% off, mostly too high, which passes, but is no better than guessing one value for all (rev-vdW-DF2 was 30% off, mostly too low, and misses). Without Au and Ag r²SCAN+rVV10's error is 32%, which would miss. The 31 on bare oxides and graphite were 18% off, which passes (rev-vdW-DF2 was 29% off, and misses). The 20 prefactors of desorption were 1.5 decades off, mostly too high, which only just passes, but is no better than guessing one value for all. The 16 free-energy barriers to a first reaction on metals were 26% off, mostly too low, which misses (rev-vdW-DF2 was 26% off, mostly too low, and misses). The 14 free-energy barriers to a layer's decomposition on metals were 51% off, mostly too high, which misses, and is no better than guessing one value for all (rev-vdW-DF2 was 50% off, and misses). The worst was four times too high, in a perfect layer that left its fragments no free site, and 3 more layers gave no value. The 10 chances that a precursor reacts at a collision were 4.2 decades off, too high in 8, which misses, and is no better than guessing one value for all (rev-vdW-DF2 was 4.0 decades off, too high in 8, and misses). About half of those references are our estimates from the dose that saturates a face, whereas the calculation is for its best site. The 12 chances that H₂ or CH₄ reacts at a collision with a metal were 1.6 decades off, too high in 12, which passes (rev-vdW-DF2 was 1.0 decades off, too high in 10, and passes). The 43 full layers' densities were 27% off, which misses. On metals the outcome was right for 42 of 43 molecules that react on heating, and 18 of 27 that leave whole, which misses. Another 5 of its slowest cases hadn't ended. No rate was checked for a precursor of Mo, Ru or Hf, on a native oxide, or for any precursor on a layer.", "The layer is one packing in a small periodic cell, on an ideal slab, and a missing molecule repeats in every cell. A real layer has a range of gaps, and boundaries and dirt, and can spread aside to make room. A co-reactant can also change it, as by hydrolysing a silane's remaining ligands. So these numbers don't say whether a real film grows. No barrier in a layer has been checked against a measurement.", "Forty cases on layers were searched again, from another seed and with twice the effort. In r²SCAN+rVV10, 76 bound states moved by 0.06 eV on average (5% of the binding), and three were lower by 0.2 to 0.9 eV. 126 reactions' tops moved by 0.15 eV (13% of their mean distance from the gas's level): 12 were lower by 0.2 to 1.3 eV, and 14 higher by 0.2 to 1.0. Both searches share their potentials and their rules for sites, and can miss the same path.", "Outside the rates, energies are electronic ones, extrapolated to no smearing, with no zero-point, thermal or entropy terms and no spin–orbit coupling. They hold for this slab and coverage, and the slab's size wasn't varied for this case.", "These are calculated steps on ideal slabs, and no forecast of whether or where a film grows, even where the methods agree. A rule that we built on such steps called 22 of 50 published cases of selective deposition rightly (44%), where always saying “no selectivity” gets 25."], "on_the_layer_with_one_molecule_missing": {"the_layer_alone": {"room_above_the_roomiest_site_Å": 4.4, "work_function_eV": 3.23, "dipole_e_Å": 1.4}, "binding": {"notes_on_the_results": {"doubts": ["No sound bound state of the whole precursor was found, but a pose reacted as DFT relaxed it."]}}, "reactions": [{"sort": "scission of its Ga–Cl bond", "equation": "GaCl₃ → GaCl₂* + Cl*, where the product has changes beyond this equation (1 more Cl parted from the Ga)", "outcome": "The learned potential found no barrier to the change of bonds, and DFT didn't test that.", "doubts": ["Some of these results are doubtful; see the notes after them."], "values": [{"quantity": "reaction energy with all the products on the surface, from the layer and the gas apart", "eV": {"r²SCAN+rVV10": -5.3, "optB88-vdW": -4.94, "rev-vdW-DF2": -4.93}, "agreement": "The slab's 3 methods with dispersion agree on the sign, and span 0.37 eV, or 7% of r²SCAN+rVV10's value."}], "states": [{"state": "the products on the surface", "energy_eV": -5.3, "lengths_Å": {"Ga131–Cl133": 3.69, "Ga131–Mo73": 5.0, "Cl133–Mo73": 2.62}, "height_of_its_Ga_above_the_undisturbed_layer's_highest_heavy_atom_Å": -2.8, "bonded_neighbours_Å": {"Ga131": "Cl132 2.19, Mo68 2.53, Mo71 2.63, Mo72 2.80, Mo88 2.99", "Cl133": "Mo72 2.51, Mo77 2.54, Mo73 2.62"}, "bader_charges_e": {"Mo73": 0.24, "Ga131": 0.25, "Cl133": -0.65}, "work_function_eV": 3.65, "dipole_e_Å": 1.02}], "positions_Å": {"the products on the surface": "Mo68 4.24 11.29 12.56; Mo69 3.89 8.68 12.63; Mo70 3.41 5.95 12.60; Mo71 1.89 13.52 12.60; Mo72 1.55 10.86 12.69; Mo73 1.10 8.05 12.73; Mo77 -1.14 10.19 12.59; Mo88 4.56 14.01 12.66; Ga131 3.07 12.26 14.58; Cl132 3.07 12.17 16.77; Cl133 0.37 9.74 14.59; Cl134 2.87 7.46 14.56"}, "notes_on_the_results": {"doubts": ["Bonds that the equation doesn't show have changed in the products on the surface (Ga131–Cl134 parted), and its energy includes that."]}}, {"sort": "the reaction of a pose as DFT relaxed it", "equation": "GaCl₃ → its products* (Ga–Cl parted)", "outcome": "A pose that the learned potential had reached from the gas, with springs keeping the precursor whole, reacted as DFT relaxed it. No barrier before that pose was searched for.", "values": [{"quantity": "reaction energy with all the products on the surface, from the layer and the gas apart", "eV": {"r²SCAN+rVV10": -5.24, "optB88-vdW": -4.94, "rev-vdW-DF2": -4.92}, "agreement": "The slab's 3 methods with dispersion agree on the sign, and span 0.32 eV, or 6% of r²SCAN+rVV10's value."}], "states": [{"state": "the products on the surface", "energy_eV": -5.24, "height_of_its_Ga_above_the_undisturbed_layer's_highest_heavy_atom_Å": -2.8, "bonded_neighbours_Å": {"Ga131": "Cl134 2.18, Mo73 2.50, Mo70 2.66, Mo74 2.86, Mo69 3.02"}, "bader_charges_e": {"Ga131": 0.27}, "work_function_eV": 3.63, "dipole_e_Å": 1.04}]}], "not_searched": ["No further reaction was searched, since in the learned potential the precursor reacts freely with the face itself."], "rates": {"celsius": [150, 250, 350], "gas_pressure_Pa": 10, "log10_collisions_with_a_site_per_second": [4.3, 4.2, 4.2], "reactions": [{"equation": "GaCl₃ → GaCl₂* + Cl*, where the product has changes beyond this equation (1 more Cl parted from the Ga)", "note": "No barrier was found on the path to its product, so its rate is an upper limit.", "vibrations": "from the clean face", "log10_chance_that_a_colliding_molecule_reacts_before_it_leaves": {"r²SCAN+rVV10": [0.0, 0.0, 0.0], "rev-vdW-DF2": [0.0, 0.0, 0.0], "optB88-vdW": [0.0, 0.0, 0.0], "spread": [0.0, 0.0, 0.0]}, "log10_rate_per_site_per_second_if_it_were_the_only_reaction": {"r²SCAN+rVV10": [4.3, 4.2, 4.2], "rev-vdW-DF2": [4.3, 4.2, 4.2], "optB88-vdW": [4.3, 4.2, 4.2], "spread": [0.0, 0.0, 0.0]}}, {"equation": "GaCl₃ → its products* (Ga–Cl parted)", "note": "No barrier was found on the path to its product, so its rate is an upper limit.", "vibrations": "estimated", "log10_rate_per_site_per_second_if_it_were_the_only_reaction": {"r²SCAN+rVV10": [4.3, 4.2, 4.2], "rev-vdW-DF2": [4.3, 4.2, 4.2], "optB88-vdW": [4.3, 4.2, 4.2], "spread": [0.0, 0.0, 0.0]}}]}}, "run_times": ["annealing of the layer with the learned potential PET-MAD and D3(BJ), 2 runs (130 to 151 atoms): 316 to 1,218 s each on 16 vCPUs (AMD EPYC, Intel Xeon).", "search for the precursor's poses on the layer with the learned potential PET-MAD and D3(BJ), 2 runs (134 to 155 atoms): 503 to 568 s each on 16 vCPUs (AMD EPYC, Intel Xeon).", "search for the precursor's reaction in the layer with the learned potential PET-MAD and D3(BJ), 3 runs (134 to 155 atoms): 1,917 to 2,498 s each on 16 vCPUs (AMD EPYC, Intel Xeon).", "r²SCAN+rVV10 relaxation of a molecule in the DFT code, with the learned potential PET-MAD choosing the steps (4 atoms): 17 s on 8 vCPUs (AMD EPYC).", "r²SCAN+rVV10 single point of a molecule in the DFT code, with a search for lower electronic states (4 atoms): 129 s on 8 vCPUs (Intel Xeon).", "r²SCAN+rVV10 relaxation, with the learned potential PET-MAD choosing the steps, 12 runs (130 to 155 atoms): 84 to 2,007 s each on 16 vCPUs (AMD EPYC, Intel Xeon).", "anneals by molecular dynamics, and relaxations with a learned potential, and not DFT (155 atoms): 204 s on one shared H100.", "r²SCAN+rVV10 single point, with a search for lower electronic states, 8 runs (130 to 155 atoms): 773 to 1,357 s each on 16 vCPUs (AMD EPYC, Intel Xeon).", "r²SCAN+rVV10 held relaxation, with the learned potential PET-MAD choosing the steps (155 atoms): 437 s on 16 vCPUs (AMD EPYC).", "rev-vdW-DF2 single point, with a search for lower electronic states, 8 runs (130 to 155 atoms): 510 to 1,379 s each on 16 vCPUs (AMD EPYC, Intel Xeon).", "optB88-vdW single point, with a search for lower electronic states, 8 runs (130 to 155 atoms): 503 to 2,005 s each on 16 vCPUs (AMD EPYC, Intel Xeon).", "rev-vdW-DF2 single point of a molecule in the DFT code, with a search for lower electronic states (4 atoms): 14 s on 8 vCPUs (Intel Xeon).", "optB88-vdW single point of a molecule in the DFT code, with a search for lower electronic states (4 atoms): 78 s on 8 vCPUs (Intel Xeon)."]}